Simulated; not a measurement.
{"formula": "SiC", "crystal": "3C-SiC", "space_group": "F-43m", "property": "how much a point defect lowers the lattice thermal conductivity", "of": {"defect": "Sn on C's site", "site": "4c (0.25, 0.25, 0.25)", "charge": 0, "unpaired_electrons": 0, "guest's_distance_from_that_site_in_r²SCAN_Å": 0.0, "masses_amu": {"Sn": 118.7, "C": 12.0}, "1e20_per_cm3_as_percent_of_the_atoms": 0.1}, "series": ["Defects on C's site in 3C-SiC, at a charge of 0, as scatterers of heat", "Sn on C's site in 3C-SiC, at each charge, as a scatterer of heat", "Sn on C's site in different crystals, at a charge of 0, as a scatterer of heat"], "method": {"programs": "VASP 6.6.1 for the forces, phono3py 4.13 for three-phonon scattering and the Boltzmann equation, FourPhonon 1.3 for four-phonon scattering, and our own scripts for the sum over the three lowest branches, isotope scattering (by Tamura's formula), relaxations, force constants and T-matrix", "steps": ["The defect's spin and starting structure were taken from a separate search of ours in VASP, among several structures. By that search's energies in r²SCAN, set against HSE06's band edges, this is its stable charge for Fermi levels from 1.12 to 2.23 eV above the valence-band top, in a gap of 2.23 eV.", "It was relaxed in r²SCAN in supercells of 64 and 216 sites, and from r²SCAN's structure in HSE06 and in PBEsol in 64, each at that method's own lattice constants. Since one k-point can distort a defect in the small supercell, r²SCAN relaxed it there with 4 symmetric ones, and the force that one alone then leaves was taken out of the other two methods' relaxations. Its distances and stretching constants are given for the large supercell in r²SCAN, and for the small one in the other two.", "In each of those, force constants were calculated for the guest and its first neighbours, and for any far-moved or spin-bearing atoms and their neighbours, by moves of ±0.02 Å, with symmetry used for equivalent atoms. HSE06 and PBEsol take the change from the small supercell to the large one from r²SCAN. Further out, to about 8 Å, the change in the force constants comes from the defect's strain and the pure crystal's third-order constants.", "Each phonon's rate of scattering is the T-matrix's, which holds to all orders for one defect in an endless crystal (after Mingo and others, 2010). It's averaged over the defect's orientations, multiplied by the concentration, and added to the phonon's other rates. A rate that is given for a frequency is a weighted mean over the phonons within about 12% of it, each scaled to it as the fourth power (or within about 20% and as the square, for the pure crystal's). So near a sharp resonance it can be far from the rate at that very frequency. Mass and bonds interfere, so their separate parts don't add up to the whole. A resonance here is a frequency at which one scattering channel's phase shift rises through an odd multiple of π/2, where that channel scatters as strongly as it can. It may be sharp or very broad, and is counted only if the shift goes on by at least 0.1π before it falls back. The shifts are found with the crystal's spectrum smoothed over about 0.2% of its highest frequency, so a resonance that needs a sharper feature of that spectrum, such as a flat band's edge, isn't counted. In 200 tests on coarser grids of frequencies and wavevectors, 96% gave the same result within 3%. In the others the lowest resonance moved by up to 60%, or was found on only one grid.", "The pure crystal was relaxed in each method, at 0 K and with no thermal expansion. HSE06's was relaxed in r²SCAN with the hybrid's change in the forces and stress added, as found in a supercell of 64 atoms.", "Its harmonic force constants come from moving each atom by ±0.02 Å, in r²SCAN in a supercell of 216 atoms. HSE06's and PBEsol's are those, plus the method's own difference from r²SCAN in 64 atoms. Each supercell has one k-point, away from Γ, and a cutoff of 420 eV. The dipoles' long-range part has VASP's Born charges in PBEsol, and the electronic permittivity in r²SCAN from our DFT code. It's multiplied by 1.02 in HSE06 and 0.92 in PBEsol, as fitted to their distant force constants.", "Its third- and fourth-order constants were fitted to the forces in small, randomly shaken supercells, in r²SCAN and in PBEsol. HSE06 has no fit of its own. It takes r²SCAN's, with the third order multiplied by 1.02, the ratio of the two methods' cubic forces in one shaken supercell.", "The conductivity is the lattice's alone, with three-phonon, four-phonon and natural isotope scattering, and is a mean over directions unless one is named. Relaxation times were summed over a mesh of 29,791 wavevectors, except in the three lowest branches, which our own script summed over 6,000 distinct ones that crowd towards Γ. There the three- and four-phonon rates are interpolated, with the three-phonon ones near Γ calculated on meshes two and four times as fine. For longer waves than were calculated, both are taken to fall as the square of the frequency. What the full solution of the Boltzmann equation adds to the relaxation times' result was taken from a mesh of 9,261 wavevectors, and the tunnelling between branches was added."], "known_error": "This method missed our pass mark against measurements at 300 K. For 11 impurities that give few free carriers, r²SCAN's added thermal resistivity is typically off by a factor of 1.6, either way, where the mark was 1.5. The worst three are off by 2.5 to 3, and the conductivity itself typically by 22%. Of 21 pairs of their samples that differ clearly, 15 are in the right order. A twelfth impurity gave no result. The change in the force constants is cut off beyond the nearest atoms, in every method alike. Against r²SCAN's own forces for a frozen sound wave, on ten dopants, that put the bonds' part of the scattering off by about 10% in the middle of the acoustic band, and by a typical factor of 1.5 (2.7 at worst) at the lowest frequencies tested, either way. Against published calculations of 12 defects, r²SCAN's added resistivity is within 40% for nine. For three shallow dopants it's about two to four times smaller than theirs, which we haven't explained."}, "results": {"r²SCAN": {"mean_conductivity_at_300_K_W_per_m_K": {"pure": 477, "1e17 per cm³": 471, "1e18 per cm³": 442, "1e19 per cm³": 341, "1e20 per cm³": 159, "1e21 per cm³": 42.1}, "defects_per_cm3_that_lower_it_by": {"a tenth": 1.6e+18, "half": 3.8e+19}, "with_1e20_defects_per_cm3": {"fall_at_300_K_percent": 67, "added_thermal_resistivity_at_300_K_m_K_per_kW": 4.2, "conductivity_at_300_K_with_part_of_the_scattering_W_per_m_K": {"the change of mass alone": 172, "the change of the bonds alone": 276}, "other_conductivities_W_per_m_K": {"at 200 K": {"pure": 921, "with_defects": 203}, "at 400 K": {"pure": 317, "with_defects": 132}, "at 600 K": {"pure": 190, "with_defects": 99.2}, "with boundaries that limit free paths to 20 nm, at 300 K": {"pure": 37.9, "with_defects": 28.2}, "with boundaries that limit free paths to 100 nm, at 300 K": {"pure": 115, "with_defects": 58.8}, "with boundaries that limit free paths to 1000 nm, at 300 K": {"pure": 282, "with_defects": 91.1}}, "below_which_half_of_the_heat_is_carried_by_relaxation_times_at_300_K": {"frequency_THz": {"pure": 5.7}, "free_path_nm": {"pure": 470}}, "mean_scattering_rates_of_phonons_at_300_K_per_ns": {"2 THz": {"by_the_defects": 1.8, "by_their_mass_alone": 1.2, "by_their_bonds_alone": 0.098, "in_the_pure_crystal": 1.9}, "3 THz": {"by_the_defects": 27, "by_their_mass_alone": 10, "by_their_bonds_alone": 0.55, "in_the_pure_crystal": 9.2}, "4 THz": {"by_the_defects": 760, "by_their_mass_alone": 80, "by_their_bonds_alone": 2.2, "in_the_pure_crystal": 8.1}, "6 THz": {"by_the_defects": 72, "by_their_mass_alone": 300, "by_their_bonds_alone": 23, "in_the_pure_crystal": 25}, "8 THz": {"by_the_defects": 130, "by_their_mass_alone": 83, "by_their_bonds_alone": 200, "in_the_pure_crystal": 28}, "12 THz": {"by_the_defects": 120, "by_their_mass_alone": 73, "by_their_bonds_alone": 100, "in_the_pure_crystal": 100}}}, "lowest_resonance": {"frequency_THz": 4.0}, "the_guest's_neighbours": [{"to": "4 Si", "distance_Å": 2.28, "stretching_constant_eV_per_Å2": 17.8}], "C's_neighbours_in_the_pure_crystal": [{"to": "4 Si", "distance_Å": 1.89, "stretching_constant_eV_per_Å2": 10.0}], "principal_stiffnesses_against_moving_that_atom_alone_eV_per_Å2": {"Sn": [27.4, 27.4, 27.4], "C in the pure crystal": [25.4, 25.4, 25.4]}}, "HSE06": {"mean_conductivity_at_300_K_W_per_m_K": {"pure": 517, "1e17 per cm³": 511, "1e18 per cm³": 477, "1e19 per cm³": 363, "1e20 per cm³": 163, "1e21 per cm³": 42.8}, "defects_per_cm3_that_lower_it_by": {"a tenth": 1.5e+18, "half": 3.4e+19}, "with_1e20_defects_per_cm3": {"fall_at_300_K_percent": 68, "added_thermal_resistivity_at_300_K_m_K_per_kW": 4.2, "conductivity_at_300_K_with_part_of_the_scattering_W_per_m_K": {"the change of mass alone": 179, "the change of the bonds alone": 285}, "other_conductivities_W_per_m_K": {"at 200 K": {"pure": 986, "with_defects": 206}, "at 400 K": {"pure": 344, "with_defects": 136}, "at 600 K": {"pure": 207, "with_defects": 104}, "with boundaries that limit free paths to 20 nm, at 300 K": {"pure": 39.1, "with_defects": 28.9}, "with boundaries that limit free paths to 100 nm, at 300 K": {"pure": 121, "with_defects": 60.6}, "with boundaries that limit free paths to 1000 nm, at 300 K": {"pure": 305, "with_defects": 94.3}}, "below_which_half_of_the_heat_is_carried_by_relaxation_times_at_300_K": {"frequency_THz": {"pure": 5.8}, "free_path_nm": {"pure": 510}}, "mean_scattering_rates_of_phonons_at_300_K_per_ns": {"2 THz": {"by_the_defects": 1.9, "by_their_mass_alone": 1.3, "by_their_bonds_alone": 0.11, "in_the_pure_crystal": 1.9}, "3 THz": {"by_the_defects": 31, "by_their_mass_alone": 10, "by_their_bonds_alone": 0.63, "in_the_pure_crystal": 8.5}, "4 THz": {"by_the_defects": 770, "by_their_mass_alone": 79, "by_their_bonds_alone": 2.5, "in_the_pure_crystal": 7.4}, "6 THz": {"by_the_defects": 70, "by_their_mass_alone": 300, "by_their_bonds_alone": 28, "in_the_pure_crystal": 22}, "8 THz": {"by_the_defects": 140, "by_their_mass_alone": 83, "by_their_bonds_alone": 210, "in_the_pure_crystal": 28}, "12 THz": {"by_the_defects": 120, "by_their_mass_alone": 72, "by_their_bonds_alone": 110, "in_the_pure_crystal": 91}}}, "lowest_resonance": {"frequency_THz": 4.0}, "the_guest's_neighbours": [{"to": "4 Si", "distance_Å": 2.27, "stretching_constant_eV_per_Å2": 18.7}], "C's_neighbours_in_the_pure_crystal": [{"to": "4 Si", "distance_Å": 1.88, "stretching_constant_eV_per_Å2": 10.5}], "principal_stiffnesses_against_moving_that_atom_alone_eV_per_Å2": {"Sn": [27.4, 27.4, 27.4], "C in the pure crystal": [26.1, 26.1, 26.1]}}, "PBEsol": {"mean_conductivity_at_300_K_W_per_m_K": {"pure": 463, "1e17 per cm³": 457, "1e18 per cm³": 429, "1e19 per cm³": 330, "1e20 per cm³": 150, "1e21 per cm³": 39.8}, "defects_per_cm3_that_lower_it_by": {"a tenth": 1.6e+18, "half": 3.6e+19}, "with_1e20_defects_per_cm3": {"fall_at_300_K_percent": 68, "added_thermal_resistivity_at_300_K_m_K_per_kW": 4.5, "conductivity_at_300_K_with_part_of_the_scattering_W_per_m_K": {"the change of mass alone": 163, "the change of the bonds alone": 253}, "other_conductivities_W_per_m_K": {"at 200 K": {"pure": 892, "with_defects": 192}, "at 400 K": {"pure": 306, "with_defects": 124}, "at 600 K": {"pure": 182, "with_defects": 93.5}, "with boundaries that limit free paths to 20 nm, at 300 K": {"pure": 37.5, "with_defects": 27.8}, "with boundaries that limit free paths to 100 nm, at 300 K": {"pure": 113, "with_defects": 58.1}, "with boundaries that limit free paths to 1000 nm, at 300 K": {"pure": 279, "with_defects": 90.0}}, "below_which_half_of_the_heat_is_carried_by_relaxation_times_at_300_K": {"frequency_THz": {"pure": 5.5}, "free_path_nm": {"pure": 510}}, "mean_scattering_rates_of_phonons_at_300_K_per_ns": {"2 THz": {"by_the_defects": 2.4, "by_their_mass_alone": 1.5, "by_their_bonds_alone": 0.13, "in_the_pure_crystal": 2.6}, "3 THz": {"by_the_defects": 67, "by_their_mass_alone": 13, "by_their_bonds_alone": 0.76, "in_the_pure_crystal": 8.7}, "4 THz": {"by_the_defects": 460, "by_their_mass_alone": 120, "by_their_bonds_alone": 3.3, "in_the_pure_crystal": 7.2}, "6 THz": {"by_the_defects": 62, "by_their_mass_alone": 220, "by_their_bonds_alone": 58, "in_the_pure_crystal": 25}, "8 THz": {"by_the_defects": 140, "by_their_mass_alone": 75, "by_their_bonds_alone": 180, "in_the_pure_crystal": 32}, "12 THz": {"by_the_defects": 120, "by_their_mass_alone": 86, "by_their_bonds_alone": 100, "in_the_pure_crystal": 100}}}, "lowest_resonance": {"frequency_THz": 3.7}, "the_guest's_neighbours": [{"to": "4 Si", "distance_Å": 2.28, "stretching_constant_eV_per_Å2": 17.0}], "C's_neighbours_in_the_pure_crystal": [{"to": "4 Si", "distance_Å": 1.89, "stretching_constant_eV_per_Å2": 10.1}], "principal_stiffnesses_against_moving_that_atom_alone_eV_per_Å2": {"Sn": [24.8, 24.8, 24.8], "C in the pure crystal": [24.3, 24.3, 24.3]}}}, "agreement": "At 300 K, 1e20 of these defects per cm³ lower the mean conductivity by 67% in r²SCAN, 68% in HSE06 and 68% in PBEsol. So the methods agree closely on the added resistivity, whose largest value is 1.07 times the smallest. Beside that of the C that it replaces, the guest's mean stiffness is 8% higher in r²SCAN, 5% higher in HSE06 and 2% higher in PBEsol. In every method the change of mass alone scatters more than that of the bonds. The lowest resonance is at 4.0 THz in r²SCAN, 4.0 THz in HSE06 and 3.7 THz in PBEsol.", "structure": {"host": {"cell_in_Å": {"r²SCAN": {"a": 4.354}, "HSE06": {"a": 4.344}, "PBEsol": {"a": 4.358}}, "sites_in_r²SCAN": [["Si", "4a", 0.0, 0.0, 0.0], ["C", "4c", 0.25, 0.25, 0.25]], "starting_structure": "a measured one from the Crystallography Open Database"}, "the_guest's_place_in_r²SCAN_as_fractions_of_the_cell": [0.25, 0.25, 0.25], "nearby_atoms_in_r²SCAN_in_Å_from_the_guest_with_x_along_a_and_y_in_the_plane_of_a_and_b": [["Sn", 0.0, 0.0, 0.0], ["Si", -1.32, -1.32, -1.32], ["Si", 1.32, 1.32, -1.32], ["Si", 1.32, -1.32, 1.32], ["Si", -1.32, 1.32, 1.32], ["C", 2.26, 2.26, 0.0], ["C", -2.26, -2.26, 0.0], ["C", -2.26, 0.0, -2.26], ["C", 0.0, 2.26, -2.26], ["C", 2.26, 0.0, 2.26], ["C", 0.0, -2.26, 2.26], ["C", 2.26, -2.26, 0.0], ["C", 0.0, -2.26, -2.26], ["C", 2.26, 0.0, -2.26], ["C", -2.26, 2.26, 0.0], ["C", -2.26, 0.0, 2.26], ["C", 0.0, 2.26, 2.26]]}, "notes": {"on all the methods": ["These values are for this defect alone, spread at random, with no clusters or precipitates. The higher concentrations may be far more than the crystal can dissolve.", "Spin–orbit coupling is left out.", "In r²SCAN, the added resistivity at 1e20 per cm³ changes by 7.2% without the finest mesh of wavevectors, by relaxation times.", "The pure crystal's own force constants and scattering rates were calculated once beforehand, in 93 core-hours, which the runs below leave out."]}, "run_times": ["r²SCAN relaxation in VASP, 2 runs (64 to 216 atoms): 223 to 582 s each on 32 vCPUs (AMD EPYC, Intel Xeon).", "r²SCAN relaxation in VASP (64 atoms): 45 s on 16 vCPUs (Intel Xeon).", "r²SCAN force constants in VASP (64 atoms): 578 s on 16 vCPUs (Intel Xeon).", "the change in the force constants, and the supercell's stability, 4 runs: 1 to 2 s each on 4 vCPUs (AMD EPYC, Intel Xeon).", "r²SCAN force constants in VASP, 3 runs (216 atoms): 889 to 1,690 s each on 32 vCPUs (AMD EPYC, Intel Xeon).", "the T-matrix, and the Boltzmann equation in phono3py, 3 runs: 277 to 415 s each on 16 vCPUs (AMD EPYC, Intel Xeon).", "the scattering's phase shifts, for any resonances, 3 runs: 78 to 109 s each on 16 vCPUs (AMD EPYC).", "HSE06 relaxation in VASP (64 atoms): 120 s on 16 vCPUs (Intel Xeon).", "HSE06 force constants in VASP (64 atoms): 801 s on 16 vCPUs (AMD EPYC).", "PBEsol relaxation in VASP (64 atoms): 43 s on 16 vCPUs (Intel Xeon).", "PBEsol force constants in VASP (64 atoms): 233 s on 16 vCPUs (AMD EPYC)."]}